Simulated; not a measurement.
{"formula": "Pt6CuSb", "space_group": "P4/mmm", "property": "optical response and colour of a metal", "method": {"name": "r²SCAN", "program": "dft", "known_error": "In our tests on 21 metals, its reflectance near 633 nm missed the measured one by 4 percentage points in the median, but by 19 to 28 in copper, TiN and AuAl₂, and in an earlier test by 38 in VN."}, "notes": ["The spectrum is that of independent particles, without local fields or spin–orbit coupling. The free electrons' damping isn't calculated, but taken as 0.1 eV. The transitions between bands are smeared by 0.1 eV, and their lifetimes, which would smooth peaks and dips, are left out.", "A reflectance is a flat surface's at normal incidence, and the colour is that of its mirror reflection in daylight. They and ε are means over polarisations. The film is free-standing and has that mean ε, and the sunlight is AM1.5G. The sphere is far smaller than the wavelength, and a value for a range is a mean over photon energy.", "The lowest plasmon is taken as the first energy at which ε₁ rises through zero with an ε₂ under 2, or under 5 if that zero is sharp. The strongest peak of energy loss can lie far higher. Over 8 eV ε₁ often grazes zero, so the plasmon can be many eV wide, and another zero could have counted. Its energy hasn't been tested against measurement."], "structure": {"cell": {"a": 3.942, "c": 7.978}, "sites": [["Pt", "1a", 0, 0, 0], ["Pt", "1b", 0, 0, 0.5], ["Pt", "4i", 0, 0.5, 0.2373], ["Cu", "1c", 0.5, 0.5, 0], ["Sb", "1d", 0.5, 0.5, 0.5]], "relaxed_in": "r²SCAN", "starting_structure": "a calculated one from the Alexandria database"}, "values": {"unscreened_plasma_energy_of_free_electrons_eV": 4.01, "least_unscreened_plasma_energy_over_polarisations_eV": 3.86, "polarisation_of_plasmon_and_onset": "none, as they are those of the mean ε", "lowest_plasmon_eV": 20.38, "interband_onset_eV": null, "reflectance_percent": {"450 nm": 64, "550 nm": 65, "633 nm": 67, "650 nm": 67}, "permittivity_at_633_nm": {"ε1": -8.5, "ε2": 38}, "interband_ε2": {"0.5 eV": 42, "0.75 eV": 40, "1 eV": 48, "1.25 eV": 51, "1.5 eV": 48, "2 eV": 36, "3 eV": 18, "5 eV": 6.2}, "plasmonic_quality_−ε1/ε2_at_633_nm": 0.22, "colour_CIELAB": {"L*": 84, "a*": 2, "b*": 2, "C*": 2}, "sunlight_absorbed_by_an_opaque_piece_percent": 35, "daylight_through_a_10_nm_film_percent": 14, "width_of_hyperbolic_range_eV": 0.0, "absorption_of_a_small_sphere_in_water_um2_per_um3": {"400 to 700 nm": 10, "700 to 1350 nm": 2.7}, "mean_interband_ε2_from_800_to_2500_nm": 46}, "ground_state": {"method": "r²SCAN", "program": "dft", "energy_above_hull_meV_per_atom": 41, "magnetic_order": "none"}, "notes_on_the_results": {"notes": ["The free electrons' plasma energy is 4.01 eV (4.1 across c and 3.9 along c). The mean ε₁ first rises through zero at 0.62 eV, but with an ε₂ of 44 that is too damped to count as a plasmon. The lowest zero that is sharp, or has little loss, is the plasmon at 20.38 eV.", "Up to 8 eV, the mean ε₂ of the transitions between bands has local peaks of 51 at 1.3 eV and 7.0 at 6.8 eV. It is already over 1 at 0.3 eV, the lowest energy that is looked at, so no onset is given. A clear window, in which it stays under 1 just above the plasmon, is looked for only where the plasmon lies under 5 eV.", "At 633 nm, depending on the polarisation, it reflects 65% across c and 71% along c, a contrast of 6 points.", "The absorption of a small sphere of it in water has no strong, clear peak between 0.5 and 5 eV, but rises to 83 μm² per μm³ by 5 eV. The sphere's plasmon needs ε₁ near −3.5 and a small ε₂.", "From 1.46 eV to 1.77 eV, ε₁ is negative for one polarisation and positive for another, and that is the widest of several such stretches. But to count as hyperbolic it has to be larger in size than ε₂ in both, and no such range is 0.05 eV wide. Within that stretch it comes nearest at 1.72 eV, where ε is −5.3 + 42i across c and 8.3 + 64i along c."]}, "run_times": {"this_property": ["r²SCAN single point with independent-particle optics (8 atoms, 486 k-points, 140 bands, k·p interpolation between the k-points): 89 s on 4 vCPUs (Intel Xeon)."]}}